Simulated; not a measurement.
{"material": "amorphous Si₄₁Ta₃₆Mg₂₃ oxynitride with 7% N", "family": "silicate, aluminate and oxynitride glasses", "design": {"Al": 0, "Mg": 23, "Sr": 0, "La": 0, "Y": 0, "Sc": 0, "Ta": 36, "Ti": 0, "nitrogen": 7}, "nominal_atomic_percent": {"Si": 14.22, "Ta": 12.48, "Mg": 7.97, "O": 60.75, "N": 4.57}, "method": "A learned potential (a NEP fitted to r²SCAN) cooled 16 melts of about 401 atoms from 3687 K at 7 K/ps in LAMMPS. Anions were kept from pairing in the melts, and any percentage of N in the name is of the anions. The densities and neighbours are the potential's, at 300 K, over the 16 that stayed amorphous. The mean coordination counts the anions around a cation, which lie within 2.7 Å of Mg, 2.1 Å of Si and 2.6 Å of Ta, or 0.1 Å more for nitrogen. The neighbours are counted in the same way. The rest are means over small cells, which the potential quenched faster. r²SCAN in the DFT code relaxed the atoms without spin, in a cell whose volume the potential had set, and HSE06 was run on the result. A gap lies between a cell's highest filled and lowest empty levels at Γ, so tail and defect states count. The formation energy is from the elements' crystals and O₂ and N₂ molecules, with no correction. The quench is many orders of magnitude faster than any real melt's, and the glass has no hydrogen or pores, so a deposited film may be denser or lighter. This composition may crystallise, unmix or lose nitrogen when it is really melted.", "check_against_measurements": {"summary": "This method's density was compared with 56 measurements on bulk silicate, aluminate and oxynitride glasses, of which 23 were new after the potential's last refit. It was 4% low on average and 11% low at worst, in the only glass with Ta, and a change between two glasses was off by 3.7% (root mean square). Only one glass had Ti, and every one with nitrogen also had Mg, Sr, Sc, Y or La. The number density is the same quantity over the known mean mass, so it has the same errors. No deposited film was compared, and nor was any gap, formation energy or coordination number.", "properties": {"density": {"bar": "met", "least_change_taken_as_resolved": "8%"}, "number density": {"bar": "met", "least_change_taken_as_resolved": "8%"}}}, "density_g_per_cm3": {"mean": 4.621, "standard_error": 0.016}, "atoms_per_nm3": {"mean": 71.602, "standard_error": 0.23}, "mean_coordination": {"mean": 4.711, "standard_error": 0.014}, "formation_energy_ev_per_atom": {"mean": -2.781, "standard_error": 0.009}, "r2scan_gap_ev": {"mean": 3.339, "standard_error": 0.133}, "hse06_gap_ev": {"mean": 4.312, "standard_error": 0.141}, "each_glass_density_g_per_cm3": [4.695, 4.585, 4.617, 4.653, 4.541, 4.588, 4.749, 4.697, 4.637, 4.64, 4.662, 4.552, 4.6, 4.646, 4.565, 4.516], "neighbours": {"Mg": {"O": {"number": 4.662, "distance_angstrom": 2.098}, "N": {"number": 0.227, "distance_angstrom": 2.216}}, "Si": {"O": {"number": 3.67, "distance_angstrom": 1.632}, "N": {"number": 0.332, "distance_angstrom": 1.712}}, "Ta": {"O": {"number": 4.823, "distance_angstrom": 1.987}, "N": {"number": 0.582, "distance_angstrom": 2.005}}}, "small_cells": {"asked": 6, "relaxed": 6, "with_hse06": 6, "whose_relaxation_ended_early": 0, "with_crystalline_order": 0}, "run_times": ["a learned potential's quench at 7 K/ps in LAMMPS, 4 melts to a run, 4 runs (401 to 404 atoms): 2,762 to 2,803 s each on 4 vCPUs (AMD EPYC).", "a learned potential's quench of 6 small cells in LAMMPS (81 atoms): 350 s on 4 vCPUs (AMD EPYC).", "r²SCAN relaxation, 6 runs (77 to 82 atoms): 67 to 147 s each on 16 vCPUs (AMD EPYC, Intel Xeon).", "r²SCAN single point, 6 runs (77 to 82 atoms): 8 to 13 s each on 16 vCPUs (Intel Xeon).", "HSE06 single point, 6 runs (77 to 82 atoms): 22 to 29 s each on 16 vCPUs (Intel Xeon)."]}